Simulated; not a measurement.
{"formula": "EuPdAt4O12", "space_group": "C2", "property": "electric field gradients and quadrupole couplings", "method": {"name": "r²SCAN", "program": "dft", "known_error": "In our tests on 74 crystals, none a known magnet or with a U, 83 quadrupole couplings lay typically 10% from the measured ones, but small ones can be far off, and in four salts with nearly degenerate d orbitals Fe's Mössbauer splittings were mostly 1.6 to 3 times too large."}, "notes": ["The gradients are for atoms at rest. Vzz is the tensor's principal value of largest size. A coupling is the size of eQVzz/h, for the isotope's tabulated quadrupole moment Q (Stone, IAEA, INDC(NDS)-0833, 2021). A site's number counts its element's sites in the structure's order.", "Spin–orbit coupling is left out, which can move the gradients at and beside Eu and At. In our tests it moved some heavy elements' by next to nothing, and Bi's in Bi₂Se₃ by over half.", "We haven't compared a gradient at Eu with measurement, so the known error doesn't cover it.", "We haven't compared a gradient at At1 and At2 with measurement, so the known error doesn't cover it.", "The gradients are those of the magnetic state, whose order, uneven filling of the orbitals or slight distortion can give a site a gradient or an asymmetry that the structure's symmetry forbids. Where it makes a site's atoms differ, the largest is given. An NQR line leaves out the hyperfine field of that order, which would split it.", "The remaining notes are on the crystal's structure and ground state.", "Nearly all the compounds of At from which the hull is built are copies of like elements' compounds, so a missing competing phase is likelier than usual.", "r²SCAN puts Eu's filled 4f levels too high, which narrows the gap of a compound of divalent Eu or closes it, and its volume can be 5% too small. Spin–orbit coupling, left out unless a result names it, is strong in At. In our r²SCAN tests it raised four astatides' formation energies by 0.2 eV per At atom, lowered KAtF₄'s by as much, and narrowed the astatides' gaps by up to 0.9 eV.", "Without a U, r²SCAN can turn an insulating oxide or halide with moments into a metal.", "r²SCAN can choose the wrong magnetic order in a metal."], "caution": "Some of these results are doubtful; see the notes after them.", "values": {"sites": {"Eu": {"Vzz_1e21_V_per_m2": -16.7, "asymmetry": 0.79, "isotope": "151Eu", "quadrupole_coupling_size_MHz": 365, "highest_NQR_line_MHz": 100}, "Pd": {"Vzz_1e21_V_per_m2": null}, "At1": {"Vzz_1e21_V_per_m2": -75.5, "asymmetry": 0.71}, "At2": {"Vzz_1e21_V_per_m2": -60.8, "asymmetry": 0.81}, "O1": {"Vzz_1e21_V_per_m2": 15.2, "asymmetry": 0.21, "Vzz_axis": "towards a neighbouring At", "isotope": "17O", "quadrupole_coupling_size_MHz": 9.38, "highest_NQR_line_MHz": 2.79}, "O2": {"Vzz_1e21_V_per_m2": 13.3, "asymmetry": 0.74, "Vzz_axis": "towards a neighbouring At", "isotope": "17O", "quadrupole_coupling_size_MHz": 8.21, "highest_NQR_line_MHz": 2.27}, "O3": {"Vzz_1e21_V_per_m2": 12.9, "asymmetry": 0.84, "Vzz_axis": "towards a neighbouring At", "isotope": "17O", "quadrupole_coupling_size_MHz": 7.98, "highest_NQR_line_MHz": 2.17}, "O4": {"Vzz_1e21_V_per_m2": 7.63, "asymmetry": 0.31, "Vzz_axis": "at 17° to its shortest bond (to At)", "isotope": "17O", "quadrupole_coupling_size_MHz": 4.72, "highest_NQR_line_MHz": 1.39}, "O5": {"Vzz_1e21_V_per_m2": 10.1, "asymmetry": 0.61, "isotope": "17O", "quadrupole_coupling_size_MHz": 6.27, "highest_NQR_line_MHz": 1.77}, "O6": {"Vzz_1e21_V_per_m2": 11.6, "asymmetry": 0.41, "Vzz_axis": "towards a neighbouring At", "isotope": "17O", "quadrupole_coupling_size_MHz": 7.19, "highest_NQR_line_MHz": 2.09}}}, "structure": {"cell": {"a": 13.074, "b": 5.488, "c": 7.838, "beta": 109.21}, "sites": [["Eu", "2a", 0, 0, 0], ["Pd", "2b", 0, 0.8265, 0.5], ["At", "4c", 0.1584, 0.5111, 0.3108], ["At", "4c", 0.1768, 0.5123, 0.8325], ["O", "4c", 0.0126, 0.3706, 0.2079], ["O", "4c", 0.0963, 0.83, 0.3475], ["O", "4c", 0.1213, 0.8372, 0.7325], ["O", "4c", 0.1582, 0.694, 0.0748], ["O", "4c", 0.1769, 0.3846, 0.5841], ["O", "4c", 0.1807, 0.1887, 0.1012]], "relaxed_in": "r²SCAN", "starting_structure": "a guess, made by putting other elements into another crystal's structure, with its cell estimated from like compounds, by learned potentials and a fit to DFT's volumes"}, "ground_state": {"method": "r²SCAN", "program": "dft", "energy_above_hull_meV_per_atom": 53, "magnetic_order": "ferromagnetic", "kind_of_order_is_decided_in_this_method": false}, "notes_on_the_results": {"notes": ["In 10²¹ V/m², Vzz comes out as −9.86 (asymmetry 0.29) at Pd. That isn't given as a value, since it's what is left of large parts that cancel, on which our codes have disagreed.", "By Löwdin's projections, O1's p orbital along the axis of Vzz holds 1.39 electrons, and the two across it 1.80 each on average; O2's p orbital along the axis of Vzz holds 1.41 electrons, and the two across it 1.77 each on average; O3's p orbital along the axis of Vzz holds 1.42 electrons, and the two across it 1.77 each on average. These counts move charge from anions to cations, so they compare only between sites with like neighbours, and to about 0.03 electron. In our tests such counts followed large changes of a gradient, but not always those of about 10%.", "At Eu, At1 and At2, a coarser mesh of k-points may change the gradient by up to a quarter, or by 0.04 × 10²¹ V/m² where it is small.", "Where the asymmetry is near 1, Vzz's sign and axis say little.", "The remaining notes are on the crystal's structure and ground state.", "The crystal's relaxation began in space group P1 with 18 atoms in the primitive cell, and ended within 0.03 Å of the higher symmetry of space group C2.", "The magnetic order is undecided, since the lowest states are too close to rank with confidence."]}, "run_times": {"this_property": ["r²SCAN single point with electric field gradients (18 atoms, 720 k-points, spin-polarised): 37 min on 32 vCPUs (Intel Xeon).", "r²SCAN single point with electric field gradients (18 atoms, 378 k-points, spin-polarised): 3.7 min on 16 vCPUs (AMD EPYC).", "r²SCAN single point (18 atoms, 378 k-points, spin-polarised): 9.6 min on 16 vCPUs (Intel Xeon).", "Together these used 23 vCPU-hours."]}}